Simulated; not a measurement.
{"property": "adsorption energy beyond DFT", "adsorbate": "MeNH2", "adsorbate_name": "methylamine", "adsorbate_formula": "CH5N", "surface": "bare cubic TaN(100), distorted", "series": ["Adsorption of ammonia and the methylamines on bare cubic TaN(100), distorted, changing the number of methyl groups", "Adsorption of ammonia and the primary amines, RNH2, on bare cubic TaN(100), distorted, changing the group R"], "definition": "The energy of the slab with one adsorbate, less those of the relaxed clean slab and the free adsorbate, so that a negative one means binding. It has no zero-point, thermal or spin–orbit term.", "slab": "The slab was cut from the bulk crystal, with 3 atomic layers. The lowest is held at the bulk's places. The best arrangements from annealing with the learned potential PET-MAD-S were at most 0.01 eV lower in DFT. Its cell has 48 Ta and 48 N, and one adsorbate on one side, which is 0.65 per nm².", "structures": "A value beyond DFT is from single points on r²SCAN+rVV10's lattice and structures, and not at its own minimum. The structure with the adsorbate is the lowest found in which it stays whole, from poses that learned potentials proposed. Its N is bonded to 1 Ta of the surface.", "methods": {"RPA": "Exact exchange and the RPA's correlation on PBEsol's orbitals, with PAW, cutoffs of 570 eV for the orbitals and 200 eV for the response, and the DFT code's own corrections for that cutoff and for the mesh. It takes the whole slab, without spin, in a cell 22 Å high, with a shifted 2×2 mesh, and the free adsorbate in a box. The slab has Fermi–Dirac smearing of 0.1 eV.", "the functionals": "Plane-wave PAW DFT, with a dipole correction and Gaussian smearing of 0.2 eV, extrapolated to none. r²SCAN+rVV10 relaxed the slabs at a cutoff of 570 eV with a Γ-centred 3×3 mesh. rev-vdW-DF2, vdW-DF2 and RPBE each relaxed the lowest structure and its references again, with no search of its own (so a looser form may be lower in it) and with the slab scaled to its own lattice, at 510 eV (570 for vdW-DF2). The free adsorbate is in a box, at Γ with 0.01 eV of smearing. The DFT code's cutoffs are the middle of a smooth edge, and its single points have its search for lower electronic states. The slab's runs have no spin."}, "known_errors": {"beyond DFT": "This sort of face and adsorbate is unchecked against measurements. In tests of convergence alone, a finer mesh or a higher response cutoff moved the RPA by 0.01 eV (1%) on average.", "the functionals": "Against 5 measured energies of small molecules on RuO₂, IrO₂ and TiN, r²SCAN+rVV10 failed our check. It missed them by 0.47 eV on average (41% of their mean), mostly binding too strongly. The other methods' errors in the energies were 31% in rev-vdW-DF2, 17% in vdW-DF2 and 36% in RPBE. Against the RPA on its own structures, on Cu, Ru, Mo and TiN, r²SCAN+rVV10 bound molecules more strongly by 0.42 eV on average (44%, in 38 cases), and atoms and radicals by 0.45 eV (12%, in 17). rev-vdW-DF2 did so by 21% and 13%. In 70 random cases, two searches that were at least as thorough as this one differed by over 0.05 eV in five (by up to 1.2 eV, or about 50%), and in a sixth only one of them found a minimum with the molecule whole. So a lower structure is missed in a few per cent or more. In 25 cases, 1.3 to 2 times the area moved the energy by 0.02 eV on average (1%), and 0.19 at most. On ten metallic faces two more held layers moved CO's and O's energies by 0.06 eV on average (2%), and by 0.13 at most. "}, "notes": ["Real cubic TaN has vacancies. This perfect, thin slab distorts, which lifts one top N in four and lowers the energy by about 0.17 eV for each top Ta. That pattern is this cell's, not a measured one, and an adsorbate can change it.", "The energies here count from a higher, metastable form."], "adsorption_energy_eV": {"RPA": -1.41, "r²SCAN+rVV10": -1.56, "rev-vdW-DF2": -1.47, "vdW-DF2": -1.29, "RPBE": -0.75}, "agreement": "All the methods agree on the sign.", "structure": {"about": "In Å, from the slab's nearest atom, with z along the outward normal.", "cell_ang": [[12.409, 0.0, 0.0], [0.0, 12.409, 0.0], [0.0, 0.0, 22.0]], "adsorbate": ["C -0.54 -0.91 3.13", "N -0.15 0.23 2.27", "H -0.58 -0.63 4.18", "H -1.51 -1.28 2.81", "H 0.20 -1.70 3.00", "H 0.76 0.58 2.56", "H -0.81 1.00 2.40"], "nearest_atoms_of_the_slab": ["Ta 0.00 0.00 0.00", "N -1.61 1.61 0.09", "N 1.53 1.61 0.26", "N -1.66 -1.52 0.08", "N 1.48 -1.53 0.56", "Ta 0.05 -3.01 -0.07", "Ta 2.92 -0.07 -0.04", "Ta 0.05 3.25 -0.06", "Ta -3.31 0.12 -0.07", "Ta -3.29 -3.15 -0.06"]}, "run_times": ["the RPA on PBEsol's orbitals, in the DFT code (103 atoms): 4,415 s on one H100.", "the RPA on PBEsol's orbitals, in the DFT code (96 atoms): 456 s on one H200.", "the RPA on PBEsol's orbitals, for the free adsorbate, in the DFT code (7 atoms): 20 s on one H200."]}